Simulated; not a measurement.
{"formula": "Sr2(CN2)F2", "space_group": "P-3m1", "property": "dielectric response", "method": {"name": "r²SCAN perturbation theory, at 0 K", "program": "dft", "known_error": "In our tests against measurements, in r²SCAN, electronic permittivities of main-group and closed-shell compounds were typically 4% too high (65 crystals), and static ones under 20 were 4% off (85, mostly measured at room temperature)."}, "notes": ["The indices and the reflectance, at normal incidence, hold well below the gap and above the vibrations, and the polarisability is by Clausius and Mossotti's relation. A single permittivity is a mean over directions, and the single index and the reflectance follow from the mean electronic permittivity. The principal indices are listed lowest first, and the birefringence is their spread.", "Tensors have x along a and y in the plane of a and b, and a Born tensor is that of the atom at its site's listed position, with a row for each direction of the field.", "The listed frequencies are harmonic, at Γ and transverse, with each degenerate set given once. Stability away from Γ wasn't calculated.", "The remaining notes are on the crystal's structure and ground state.", "The gap in r²SCAN is typically 20 to 30% too narrow, by our tests."], "structure": {"cell": {"a": 4.032, "c": 8.355}, "sites": [["Sr", "2d", "1/3", "2/3", 0.2963], ["C", "1a", 0, 0, 0], ["N", "2c", 0, 0, 0.1472], ["F", "2d", "1/3", "2/3", 0.5962]], "relaxed_in": "r²SCAN", "starting_structure": "a calculated one, made by putting other elements into a structure from the Materials Project or the Crystallography Open Database and relaxing it with the learned potential PET-OMat"}, "values": {"static_permittivity": 6.69, "electronic_permittivity": 2.55, "ionic_permittivity": 4.14, "refractive_index": 1.6, "principal_refractive_indices": [1.533, 1.533, 1.713], "birefringence": 0.18, "reflectance_below_the_gap": 0.053, "electronic_polarisability_Å3_per_formula_unit": 9.55, "static_permittivity_tensor": [[6.14, 0, 0], [0, 6.14, 0], [0, 0, 7.78]], "electronic_permittivity_tensor": [[2.35, 0, 0], [0, 2.35, 0], [0, 0, 2.93]], "born_charges_e": [{"site": "Sr", "mean": 2.47, "tensor": [[2.41, 0, 0], [0, 2.41, 0], [0, 0, 2.6]]}, {"site": "C", "mean": 1.04, "tensor": [[-0.19, 0, 0], [0, -0.19, 0], [0, 0, 3.51]]}, {"site": "N", "mean": -1.63, "tensor": [[-1.09, 0, 0], [0, -1.09, 0], [0, 0, -2.71]]}, {"site": "F", "mean": -1.36, "tensor": [[-1.22, 0, 0], [0, -1.22, 0], [0, 0, -1.64]]}], "infrared_active_frequencies_cm-1": [211, 216, 236, 283, 663, 2119], "permittivity_that_each_adds": [1.91, 1.31, 0.59, 0.25, 0.02, 0.06], "other_optical_frequencies_cm-1": [69, 189, 229, 274, 291, 1303], "highest_polar_longitudinal_frequency_cm-1": 2184}, "ground_state": {"method": "r²SCAN", "program": "dft", "energy_above_hull_meV_per_atom": 7, "magnetic_order": "none"}, "notes_on_the_results": {"notes": ["Of the 4.14 that the ions add to the mean permittivity, 1.91 comes from the vibration at 211 cm⁻¹ (kinetic energy 50% N, 25% C and 23% Sr), 1.31 from that at 216 cm⁻¹ (41% N, 29% Sr, 16% C and 14% F) and 0.59 from that at 236 cm⁻¹ (83% F). The polar vibrations' mean frequency, weighted by what each adds and taken over inverse squares, is 221 cm⁻¹.", "The lowest optical vibration's kinetic energy is 79% Sr and 15% N, and the highest one's 70% C and 30% N.", "The structure's symmetry forbids piezoelectricity."]}, "run_times": {"this_property": ["r²SCAN DFPT Γ-point phonons, permittivity and Born charges with their ground state (7 atoms, 108 k-points, further k-points of its own for the field's response): 12 s on 16 vCPUs (AMD EPYC)."]}}